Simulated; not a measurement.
{"formula": "La2Mg16Ga", "space_group": "R3m", "property": "relaxed structure and formation energy", "method": {"name": "r²SCAN", "program": "dft", "known_error": "On alloys and other crystals with few anions or none in our tests, it missed measured formation enthalpies by 0.05 eV per atom and volumes by 1.5% on average. Its competing phases and elements may have used any of our builds. Put on one zero, their energies agreed within 0.13 meV per atom in nine of ten, but about one magnetic run in fifty ended in another state."}, "notes": ["A learned potential took the relaxation's first steps, and DFT finished it. No distortion of lower symmetry was looked for, except any that an order of spins or orbitals brings, so the crystal may be unstable against one.", "The hull is built from a list of measured and predicted phases of these elements, in the same method. Most of those were relaxed by a learned potential and then loosely by DFT, which in a few left the potential's cell as it was.", "The states at the Fermi level are averaged over about 0.1 eV.", "A label such as La1 counts that element's sites, in the structure's order.", "The formation energy is relative to double hcp La, hcp Mg and α-Ga.", "Our list of phases has no other structure of this formula, so none was compared."], "structure": {"cell": {"a": 10.261, "c": 15.149}, "sites": [["La", "3a", 0, 0, 0], ["La", "3a", 0, 0, 0.3483], ["Mg", "3a", 0, 0, 0.591], ["Mg", "9b", 0.1651, 0.8349, 0.1628], ["Mg", "9b", 0.1684, 0.8316, 0.5088], ["Mg", "9b", 0.1693, 0.8307, 0.8549], ["Mg", "18c", 0.0332, 0.3665, 0.3422], ["Ga", "3a", 0, 0, 0.7818]], "relaxed_in": "r²SCAN", "before_relaxation": {"source": "a calculated one from the Alexandria database", "space_group": "R3m", "cell": {"a": 10.285, "c": 15.161}, "sites": [["La", "3a", 0, 0, 0], ["La", "3a", 0, 0, 0.3485], ["Mg", "3a", 0, 0, 0.5905], ["Mg", "9b", 0.1644, 0.8356, 0.1627], ["Mg", "9b", 0.1678, 0.8322, 0.5089], ["Mg", "9b", 0.1704, 0.8296, 0.8551], ["Mg", "18c", 0.0318, 0.3651, 0.3424], ["Ga", "3a", 0, 0, 0.7823]]}}, "values": {"formation_energy_eV_per_atom": -0.107, "energy_above_hull_meV_per_atom": 32, "cohesive_energy_eV_per_atom": 2.11, "band_gap_eV": 0.0, "states_at_fermi_level_per_eV_per_atom": 0.3, "unenhanced_sommerfeld_coefficient_mJ_per_K2_per_mol_of_atoms": 0.71, "density_g_per_cm3": 2.66, "volume_Å3_per_atom": 24.24, "magnetic_order": "none", "dimensions_of_bonding": 3, "is_polar": true, "nearest_neighbours_Å": {"Mg–Ga": 2.89, "Mg–Mg": 2.95, "La–Ga": 3.31, "La–Mg": 3.6}, "neighbours": {"La1": "1 Ga at 3.31 Å and 18 Mg at 3.61 to 4.08 Å", "La2": "19 Mg at 3.60 to 4.06 Å", "Mg1": "1 Ga at 2.89 Å, 12 Mg (3 at 3.24, 3 at 3.32 and 6 at 3.34 Å) and 1 La at 3.68 Å", "Mg2": "9 Mg at 2.95 to 3.32 Å and 3 La (1 at 3.74, 1 at 3.83 and 1 at 4.06 Å)", "Mg3": "9 Mg at 2.97 to 3.24 Å, 1 Ga at 3.07 Å and 2 La at 3.78 and 3.86 Å [icosahedron]", "Mg4": "8 Mg at 2.95 to 3.14 Å, 1 Ga at 3.21 Å and 3 La (1 at 3.73, 1 at 3.79 and 1 at 4.08 Å)", "Mg5": "9 Mg at 2.97 to 3.34 Å, 1 Ga at 3.48 Å and 2 La at 3.60 and 3.61 Å", "Ga": "13 Mg at 2.89 to 3.48 Å and 1 La at 3.31 Å"}, "lowest_mixture_of_other_formulas": [{"formula": "LaMg12", "space_group": "I4/mmm", "share_of_atoms": 0.44, "formation_energy_eV_per_atom": -0.069, "structure_is_from": "the Materials Project"}, {"formula": "La2Mg17", "space_group": "P6_3/mmc", "share_of_atoms": 0.429, "formation_energy_eV_per_atom": -0.093, "structure_is_from": "the Materials Project"}, {"formula": "LaMg2Ga2", "space_group": "I4/mmm", "share_of_atoms": 0.132, "formation_energy_eV_per_atom": -0.523, "structure_is_from": "OQMD"}], "energy_above_that_mixture_meV_per_atom": 32}, "notes_on_the_results": {"notes": ["The relaxed crystal is itself among the listed phases, one from Alexandria.", "No moments survive from a start with parallel spins."]}, "run_times": {"relaxation_and_ground_state": ["The learned potential PET-MAD, first guess at the structure, which DFT may not use (19 atoms): 12 s on 4 vCPUs (Intel Xeon).", "r²SCAN single point, 2 runs (19 atoms): 16 s (80 k-points, light settings) and 28 s (3×3×3 k-mesh, spin-polarised) on 4 vCPUs (Intel Xeon).", "r²SCAN single point, 2 runs (19 atoms): 8 s (80 k-points, spin-polarised, light settings) and 9 s (200 k-points) on 16 vCPUs (AMD EPYC).", "r²SCAN relaxation (19 atoms, 108 k-points, 4 steps): 21 s on 16 vCPUs (Intel Xeon).", "r²SCAN single point with band energies (19 atoms, 108 k-points, bands at 69 k-points): 10 s on 16 vCPUs (AMD EPYC).", "Together these used 17 vCPU-minutes."]}}